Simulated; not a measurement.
{"formula": "Ba8P5I", "space_group": "I-4", "property": "spin–orbit splittings at the band edges", "method": {"name": "r²SCAN with spin–orbit coupling", "program": "dft", "known_error": "In our tests on 11 semiconductors with no atom heavier than tellurium, r²SCAN's split-off energies were typically 5% under the measured ones (in Carrier and Wei, arXiv:cond-mat/0403409), while its gaps are usually too narrow, and its spin splittings have had only one test against measurement (Sakano et al., arXiv:1205.3005)."}, "notes": ["The bands, and so the gap, were made self-consistent with spin–orbit coupling, with no atom moved.", "The remaining notes are on the crystal's structure and ground state.", "The gap in r²SCAN+rVV10 is typically 20 to 30% too narrow, by our tests."], "values": {"r²SCAN_gap_without_the_coupling_eV": 1.42, "r²SCAN_gap_with_the_coupling_eV": 1.41, "valence_top_at": "Γ", "conduction_bottom_at": "Γ", "valence_spin_splitting_meV": 0, "valence_spin_splitting_coefficient_α_eV_Å": 0.08, "conduction_spin_splitting_meV": 0, "conduction_spin_splitting_coefficient_α_eV_Å": "under 0.05"}, "structure": {"cell": {"a": 9.888, "c": 9.789}, "sites": [["Ba", "8g", 0.0642, 0.3072, 0.9324], ["Ba", "8g", 0.082, 0.1621, 0.3118], ["P", "2a", 0, 0, 0], ["P", "8g", 0.1338, 0.2441, 0.6238], ["I", "2c", 0, 0.5, 0.25]], "relaxed_in": "r²SCAN+rVV10", "starting_structure": "a guess, made by putting other elements into another crystal's structure, and relaxing or resizing it with learned potentials"}, "ground_state": {"method": "r²SCAN+rVV10", "program": "dft", "energy_above_hull_meV_per_atom": 0, "magnetic_order": "none"}, "notes_on_the_results": {"notes": ["Without the coupling, the valence edge at Γ has three levels within 82 meV. With it, the second pair of levels there lies 63 meV lower than the first, and the third 149 meV lower. The closest fit to one threefold level has a split-off energy of 102 meV. That doesn't count as a value, since without the coupling another level lies 339 meV lower, and the coupling here may be strong enough to mingle the two.", "Without the coupling, the conduction edge isn't a threefold level that lies clear of the other bands, so it gets no split-off energy.", "Spins at the valence edge: the band's two branches lie within 1 meV of each other. Near Γ they part by 2αk, with a linear coefficient α of 0.08 eV Å across [0 0 1] and next to nothing along it. The spins turn the opposite way to k as k goes round the point, in Dresselhaus's pattern. Their component along any one axis makes up at most 50% of their squared length, with each direction of k weighted by its splitting squared. Rashba's pattern makes up 0% of the spins' squared length, with the same weights.", "Spins at the conduction edge: the band's two branches lie within 1 meV of each other. Near Γ they have no splitting that is linear in k, or one with a coefficient under 0.05 eV Å. The fit gives about 0.009, which is too small to be resolved here."]}, "run_times": {"this_property": ["r²SCAN single point, 2 runs (14 atoms): 8 s (3×3×3 k-mesh) and 17 s (96 k-points) on 4 vCPUs (Intel Xeon).", "r²SCAN single point with band energies (14 atoms, 3×3×3 k-mesh, bands at 34 k-points): 17 s on 16 vCPUs (Intel Xeon).", "r²SCAN single point with band energies (14 atoms, 3×3×3 k-mesh, bands at 3 k-points): 8 s on 4 vCPUs (Intel Xeon).", "r²SCAN+SOC single point with band energies (14 atoms, 3×3×3 k-mesh, with a search for the band edges over many further k-points): 96 s on 16 vCPUs (Intel Xeon).", "Together these used 32 vCPU-minutes."]}}